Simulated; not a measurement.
{"formula": "MnCoGe", "space_group": "P3m1", "property": "dilute substitutional solute", "of": {"solute": "As"}, "method": {"name": "r²SCAN supercell, relaxed in a fixed cell and corrected for its strain", "program": "dft", "known_error": "In pure non-magnetic metals, plain r²SCAN missed 22 measured heats of solution by 0.13 eV on average and up to 0.5, 32 changes of volume by 0.6 Å³ and up to 3.8, with transition metals' the worst, and 18 bindings with a vacancy by 0.07 eV and up to 0.2, and all three heats at saturation were 0.3 to 0.7 eV too high; no compound was checked; no magnet was checked in this functional."}, "notes": ["One atom of As took the place of one of Ge or Co or Mn in an antiferromagnetic supercell of 84 atoms that repeats every 10.7 Å, and the atoms were relaxed in the fixed cell. Each of six unlike sites was calculated.", "An element's sites are numbered in the order in which the structure lists them.", "The remaining notes are on the crystal's structure and ground state.", "r²SCAN puts the magnetic metals Cr, Fe and Co too low in energy beside many of their compounds, so one that has been made can seem unstable, most of all where that element is among its competing phases.", "r²SCAN can give a metal moments that are too large, or that the real one lacks, and can choose the wrong order.", "r²SCAN's large moments on Mn made several metals' volumes over 5% too large in our tests."], "caution": "The crystal's structure or ground state is in some doubt; see the notes after the results.", "structure": {"cell": {"a": 4.05, "c": 5.414}, "sites": [["Mn", "1a", 0, 0, 0], ["Mn", "1a", 0, 0, 0.4982], ["Co", "1b", "1/3", "2/3", 0.218], ["Co", "1c", "2/3", "1/3", 0.7158], ["Ge", "1b", "1/3", "2/3", 0.7558], ["Ge", "1c", "2/3", "1/3", 0.2599]], "relaxed_in": "r²SCAN", "starting_structure": "a calculated one from the Materials Project"}, "values": {"replaces": "Ge", "site": ["Ge", "1b", "1/3", "2/3", 0.7558], "heat_of_solution_from_its_element_eV": 0.01, "chemical_potential_of_the_replaced_atom_for_that_heat_from_its_element_eV": 0.0, "heat_of_solution_at_saturation_eV": 0.62, "change_of_volume_Å3_per_solute_atom": 1.2}, "ground_state": {"method": "r²SCAN", "program": "dft", "energy_above_hull_meV_per_atom": 66, "magnetic_order": "antiferromagnetic", "kind_of_order_is_decided_in_this_method": false}, "notes_on_the_results": {"notes": ["Its heat of solution on Ge1 is 0.01 eV, counted from black As (space group Cmce, not its usual form). By these energies the host lies above a mixture of other phases, and so can't grow in equilibrium. The conditions that those would set stand in for its growth, with a chemical potential, counted from the element at 0 K, of 0.00 eV for Ge. The heat would be 0.07 eV on Ge2, 1.56 eV on Co2, 1.70 eV on Co1, 2.17 eV on Mn2 and 2.27 eV on Mn1. At saturation the heat on Ge1 is 0.62 eV, with chemical potentials, counted from the elements at 0 K, of −0.61 eV for As and 0.00 eV for Ge, in equilibrium with elemental Ge, solid Mn₅Ge₃ from the Materials Project and solid Mn₃As₂ from our own calculations. That heat depends on how stable solid Mn₃As₂ really is, for which only a predicted structure was used. The higher the heat at saturation, the less dissolves. The host lies 57 meV per atom above its competing phases of other formulas, and is taken as level with them for the chemical potentials, which is a convention: setting them by the host and some of those phases could move a heat by many times that much.", "With the As on Ge1, relaxing moves the nearest atoms: 4 Co by 0.03 Å inwards on average; 6 Mn by 0.02 Å outwards. The As ends 0.06 Å off the site, and as nearest neighbours has 4 Co at 2.32 to 2.44 Å and 6 Mn at 2.68 to 2.77 Å. By the cell's stress and the host's bulk modulus, each atom of As would swell the crystal by 1.2 Å³, or 9% of a mean atom's volume. The As has next to no moment.", "On Ge2 the As would change the volume by +0.8 Å³, and has 4 Co at 2.33 Å and 6 Mn at 2.65 to 2.80 Å. On Mn2 it would change the volume by +6.3 Å³, and has 6 Co at 2.46 to 3.02 Å, 2 Mn at 2.60 to 2.75 Å and 6 Ge at 2.76 to 2.84 Å.", "With the As on Co2, a check fails. It changes the moments of atoms over 5.0 Å away by up to 0.4 μB, so the supercell has left the crystal's magnetic state. With the As on Co1, a check fails. It changes the moments of atoms over 5.4 Å away by up to 0.6 μB, so the supercell has left the crystal's magnetic state. That bears only on a much dearer site's figure.", "No site between the atoms was calculated. Each cell was relaxed again after the As had been pushed 0.3 Å off its place, so that no symmetry could hold it. That gained no more than 0.02 eV. A lower form may still have been missed. Zero-point motion and the entropy of vibrations are left out.", "The remaining notes are on the crystal's structure and ground state.", "The crystal's structure is within 0.1 Å of space group P6_3mc.", "The crystal's relaxation began in space group P6_3/mmc with 6 atoms in the primitive cell, and didn't keep that symmetry.", "The crystal lies 66 meV per atom above another structure of this formula, one built by analogy with a form of MnRhGe, in space group Ima2.", "Another structure of this formula, one from the Materials Project in space group Pnma, lies 45 meV per atom below the crystal.", "The magnetic order is undecided, since the lowest states are too close to rank with confidence.", "Against the structure on which the magnetic orders were first compared, the lowest one's relaxation strains the crystal by up to 1.4% and shifts atoms by up to 0.14 Å."]}, "run_times": {"this_property": ["Choice of a supercell: 3 s on 16 vCPUs (AMD EPYC).", "r²SCAN single point, 3 runs (12 atoms, 1,260 k-points, spin-polarised): 2.2 to 2.6 min each on 16 vCPUs (AMD EPYC), summing to 7.3 min.", "r²SCAN single point, 6 runs (84 atoms, 180 k-points, spin-polarised): 12 to 21 min each on 32 vCPUs (Intel Xeon), summing to 1.9 h.", "r²SCAN relaxation in a fixed cell, 18 runs (84 atoms, 18 k-points, spin-polarised): from 4.1 min (5 steps) to 11 min (7 steps) on 16 vCPUs, summing to 1.9 h.", "Together these used 93 vCPU-hours.", "Its runs, timed or not, include those on the perfect crystal, but not any shared ones behind its elements' energies and its competing phases."]}}